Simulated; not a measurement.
{"formula": "Ba2MgZnBi4", "space_group": "I-4m2", "property": "orbital make-up of the electronic states", "method": {"name": "r²SCAN+rVV10, with Löwdin's projections of the states", "program": "our DFT code", "known_error": "In our tests on 61 crystals, our DFT code and VASP agreed within 0.05 eV on a centre and 1 point on a share nine times in ten, but another choice of orbitals often changes a share by 10 to 60% of itself, and typically moves a centre by 0.1 eV, or by 0.3 for an early metal's d and 0.7 for a metal's p."}, "notes": ["Our DFT code projects the states on free atoms' orbitals, made orthogonal by Löwdin's method, and our own script averages over energy, so counts and shares are approximate.", "A shell's centre is the mean energy of the middle 80% of its filled states, over all its element's atoms, and its marks are the means around their 10% and 90% points. Its count includes its share of the bonds, so a formally empty shell has one too.", "In our tests against measurement (in arXiv:1505.05245 and arXiv:2007.11150), r²SCAN put the d states of Zn and Cd 1.6 to 3.2 eV too high.", "Energies are from the Fermi level, and states are counted down to −17 eV. A shell may have gaps between its marks, so its centre is a mean and needn't be a level. Weight in a distant band can pull a mark far out, and the centre too.", "Densities of states are of both spins, and are converged to about 5%, except beside narrow peaks and in dips. Those at the Fermi level are averaged over about 0.1 eV, so beside a steep edge they take in its tail.", "The rest of the states lies in shells that aren't named, such as most elements' outer s, or in no orbital, as between the atoms. Most metals' empty p shells aren't projected on, so their neighbours' counts and shares take in part of that weight.", "The empty d shell of Ba is projected on for the shares, and not for the counts.", "The d shell of Ba is wide enough to take in part of the neighbours' states, so its weight at the Fermi level can be too high.", "These states are calculated without spin–orbit coupling, which would split Ba 5p and Bi 6p."], "caution": "The crystal's structure or ground state is in some doubt; see the notes after the results.", "values": {"filled_shells": {"Ba 5p": {"electrons_per_atom": 6.0, "centre_eV": -13.78, "lower_mark_eV": -13.9, "upper_mark_eV": -13.3}, "Zn 3d": {"electrons_per_atom": 10.0, "centre_eV": -7.57, "lower_mark_eV": -7.6, "upper_mark_eV": -7.5}, "Bi 6s": {"electrons_per_atom": 1.8, "centre_eV": -10.62, "lower_mark_eV": -11.7, "upper_mark_eV": -7.7}, "Bi 6p": {"electrons_per_atom": 4.2, "centre_eV": -2.06, "lower_mark_eV": -4.8, "upper_mark_eV": -0.7}}, "states_at_the_fermi_level_per_eV_per_atom": 0.13, "mean_states_per_eV_per_atom_in_ranges_from_the_fermi_level": {"−1.5 to 0 eV": 0.59, "−0.3 to 0 eV": 0.27, "0 to 0.3 eV": 0.04, "0 to 1.5 eV": 0.19}, "shares_at_the_fermi_level_percent": {"Bi 6p": 56, "Ba 5d": 40, "Bi 6s": 1, "the rest": 3}, "states_at_the_fermi_level_per_eV_per_atom_of_its_element": {"Ba 5d": 0.2, "Zn 3d": 0.001, "Bi 6s": 0.003, "Bi 6p": 0.14}}, "structure": {"cell": {"a": 4.62, "c": 24.539}, "sites": [["Ba", "4e", 0, 0, 0.1145], ["Mg", "2c", 0, 0.5, 0.25], ["Zn", "2d", 0, 0.5, 0.75], ["Bi", "4e", 0, 0, 0.3215], ["Bi", "4f", 0, 0.5, 0.5005]], "relaxed_in": "r²SCAN+rVV10", "starting_structure": "a calculated one from the Open Quantum Materials Database"}, "ground_state": {"method": "r²SCAN+rVV10", "program": "our DFT code", "energy_above_hull_meV_per_atom": 4, "magnetic_order": "none"}, "notes_on_the_results": {"notes": ["Within 1.5 eV of the Fermi level the density of states, per eV and atom and averaged over about 0.1 eV, is highest (0.98) at −1.25 eV. It stays above half of that from −2.73 to −0.53 eV, which reaches beyond those 1.5 eV. Within 1.5 eV of the Fermi level it is lowest (0.038) at +0.10 eV.", "The remaining notes are on the crystal's structure and ground state.", "The ground state's bands, in r²SCAN+rVV10, touch or overlap only slightly, and that functional can close a real gap."]}, "run_times": {"this_property": ["Our DFT code, r²SCAN+rVV10 single point with density of states, 2 runs (8 atoms, 8×8×8 k-mesh, 15×15×15 k-mesh for the density of states): 56 to 61 s each on 16 vCPUs (AMD EPYC).", "Of these, the runs added for the analysis of the shells (methods run: r²SCAN+rVV10) used 15 vCPU-minutes.", "Of these, the runs added for the analysis of the Fermi level (methods run: r²SCAN+rVV10) used 16 vCPU-minutes.", "A calculation may also rest on runs that weren't added for it."]}}